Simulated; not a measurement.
{"formula": "RbLaPo2", "space_group": "R-3m", "property": "refractive index and optical absorption", "method": {"name": "r²SCAN with spin–orbit coupling, by independent particles, with the shift that would give HSE06's gap without the coupling, and without excitons, local fields or phonons", "program": "dft", "known_error": "In our tests it missed 15 measured gaps of compounds of Tl, Pb or Bi by 0.4 eV on average, mostly too low, and eight refractive indices were 4% too high."}, "notes": ["Each transition is smeared by 0.1 eV, which limits how well an onset is placed.", "r²SCAN misplaces the f levels of La, so the transitions from or to them are unreliable.", "The remaining notes are on the crystal's structure and ground state.", "Nearly all the compounds of Po from which the hull is built are copies of like elements' compounds, so a missing competing phase is likelier than usual.", "Without spin–orbit coupling, the gap in r²SCAN+rVV10 of a compound of Pb, Bi or Po can be far wider than the real one, as it is in PbTe and Bi₂Te₃.", "With spin–orbit coupling a gap in r²SCAN+rVV10 is usually too narrow, so it needn't be nearer the real one than the gap without."], "structure": {"cell": {"a": 4.798, "c": 25.787}, "sites": [["Rb", "3a", 0, 0, 0], ["La", "3b", 0, 0, 0.5], ["Po", "6c", 0, 0, 0.2375]], "relaxed_in": "r²SCAN+rVV10", "starting_structure": "a guess, made by putting other elements into another crystal's structure, with its cell estimated from like compounds, by learned potentials and a fit to DFT's volumes"}, "values": {"refractive_index_at_long_wavelengths": 2.62, "electronic_permittivity": 6.89, "refractive_index_at_589_nm": 3.51, "refractive_index_at_589_nm_by_polarisation": {"across c": 3.74, "along c": 3.01}, "birefringence_at_long_wavelengths": 0.214, "birefringence_at_589_nm": 0.728, "abbe_number": null, "onset_of_direct_absorption_at_1_per_μm_eV": 1.98, "onset_above_band_gap_eV": 0.73, "onset_of_direct_absorption_at_10_per_μm_eV": 2.14, "direct_absorption_at_589_nm_per_μm": 8.1, "efficiency_of_an_ideal_solar_cell_0.5_μm_thick_by_direct_absorption_percent": 12.8}, "ground_state": {"method": "r²SCAN+rVV10", "program": "dft", "energy_above_hull_meV_per_atom": 0, "magnetic_order": "none"}, "notes_on_the_results": {"notes": ["Every transition is moved up by 0.29 eV, which without the coupling would make the least direct gap 2.56 eV, as in HSE06. The coupling narrows r²SCAN's least direct gap by 0.58 eV, to 1.70 eV, which the shift makes 1.98 eV. It narrows r²SCAN's band gap by 0.68 eV, and the same change turns the 1.94 eV in HSE06 into 1.26 eV.", "Up to 9 eV, the mean ε₂, smoothed by 0.1 eV, has peaks of 6.6 at 2.5 eV and 8.7 at 5.0 eV.", "Light of 589 nm lies above the direct gap, so the index there is the real part of a complex one, which we haven't tested and which can change fast with the wavelength. The mean index doesn't rise from 656 nm to 486, where it is 3.21 and 2.99, so it has no Abbe number.", "Sunlight (AM1.5G) offers 37.3 mA/cm² above the band gap of 1.26 eV, of which a film 500 nm thick on a mirror, with no reflection at its front, absorbs 14.9 by direct transitions. With only the radiative loss of a perfect absorber with that gap, a film's efficiency would be 12.8%. With so indirect a gap a real film also absorbs with a phonon's help, as silicon does, and could be far more efficient.", "Without the coupling, by the same functional and shift, absorption would reach 1 per μm at 2.56 eV, which is 0.62 eV above its band gap of 1.94 eV; the index at 589 nm would be 2.94; a film's efficiency would be 8.1%.", "HSE06's own gap with the coupling is 1.14 eV, where this spectrum takes 1.26."]}, "run_times": {"this_property": ["r²SCAN single point, 2 runs (4 atoms): 4 s (50 k-points) and 13 s (256 k-points) on 4 vCPUs (Intel Xeon).", "r²SCAN single point with band energies, 2 runs (4 atoms, 50 k-points): 7 s (bands at 13 k-points) and 15 s (bands at 48 k-points) on 4 vCPUs (Intel Xeon).", "HSE06 single point with band energies (4 atoms, 50 k-points, bands at 2 k-points): 16 s on 16 vCPUs (Intel Xeon).", "r²SCAN+SOC single point with band energies (4 atoms, 50 k-points, with a search for the band edges over many further k-points): 27 s on 16 vCPUs (Intel Xeon).", "r²SCAN+SOC single point with independent-particle optics (4 atoms, 81 k-points, 10,125-point k-mesh for the optics, 82 empty bands): 44 min on 16 vCPUs (Intel Xeon).", "r²SCAN single point with independent-particle optics (4 atoms, 81 k-points, 10,125-point k-mesh for the optics, 41 empty bands): 2.7 min on 16 vCPUs (Intel Xeon).", "r²SCAN single point with independent-particle optics (4 atoms, 108 k-points, 41 empty bands, k·p interpolation between the k-points): 5.3 min on 4 vCPUs (Intel Xeon).", "Together these used 13 vCPU-hours."]}}